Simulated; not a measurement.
{"formula": "Pb2CdSnCl8", "space_group": "P2/m", "property": "Mössbauer parameters", "of": {"nucleus": "119Sn"}, "method": {"name": "r²SCAN+rVV10", "program": "dft", "known_error": "In our tests its isomer shifts missed 27 measured ones by 0.12 mm/s on average, and its splittings were typically a quarter off, and too large for tin(II)."}, "notes": ["The parameters are for atoms at rest. Velocities are for the γ ray of 23.87 keV. The splitting has the sign of eQVzz, for the excited level's tabulated quadrupole moment Q of −132 mb (Stone, IAEA, INDC(NDS)-0833, 2021).", "The isomer shift is against CaSnO₃ or SnO₂, from the density at the nucleus by a straight line that is fitted to the measured shifts of 27 sites. How well it ranks similar crystals hasn't been tested.", "Spin–orbit coupling is left out, which can move the gradients at and beside Pb and Sn. In our tests it moved some heavy elements' by next to nothing, and Bi's in Bi₂Se₃ by over half.", "The remaining notes are on the crystal's structure and ground state.", "Without spin–orbit coupling, the gap in r²SCAN+rVV10 of a halide of Tl or Pb is typically about 10% too narrow.", "With spin–orbit coupling a gap in r²SCAN+rVV10 is usually too narrow, so it needn't be nearer the real one than the gap without."], "values": {"sites": {"Sn": {"isomer_shift_mm_per_s": 4.37, "quadrupole_splitting_mm_per_s": -0.32, "Vzz_1e21_V_per_m2": 3.87, "asymmetry": 0.28, "Vzz_axis": "at 86° to its shortest bond (to Cl)"}}}, "structure": {"cell": {"a": 6.349, "b": 8.446, "c": 6.558, "beta": 89.97}, "sites": [["Pb", "2i", 0, 0.2418, 0], ["Cd", "1g", 0.5, 0, 0.5], ["Sn", "1h", 0.5, 0.5, 0.5], ["Cl", "2m", 0.2707, 0, 0.835], ["Cl", "2n", 0.2529, 0.5, 0.8543], ["Cl", "4o", 0.2628, 0.2335, 0.3602]], "relaxed_in": "r²SCAN+rVV10", "starting_structure": "a calculated one from the Alexandria database"}, "ground_state": {"method": "r²SCAN+rVV10", "program": "dft", "energy_above_hull_meV_per_atom": 68, "magnetic_order": "none"}, "notes_on_the_results": {"notes": ["By Löwdin's projections, Sn's valence shell holds 1.96 s and 1.28 p electrons, of which the p orbital along the axis of Vzz holds 0.39 electrons, and the two across it 0.45 each on average. These counts move charge from anions to cations, so they compare only between sites with like neighbours, and to about 0.03 electron. In our tests an imbalance of under 0.2 electron followed the gradient poorly. In a few test crystals an s electron was worth about +3.6 mm/s of shift, and a p electron −0.4."]}, "run_times": {"this_property": ["r²SCAN+rVV10 single point with electric field gradients (12 atoms, 108 k-points): 16 s on 16 vCPUs (Intel Xeon).", "r²SCAN+rVV10 single point (12 atoms, 108 k-points): 15 s on 16 vCPUs (Intel Xeon).", "Together these used 8.3 vCPU-minutes."]}}